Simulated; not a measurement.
{"formula": "RbPbCoCl5", "space_group": "C2/c", "property": "effective masses", "method": {"name": "r²SCAN+U+rVV10 without spin–orbit coupling or phonons, as the bare bands' conductivity masses, averaged over each edge's carriers at 300 K", "program": "The DFT code and BoltzTraP2 26.3.1"}, "notes": ["A carrier's mass is the harmonic mean over directions.", "The distance to the next band is the least at one k-point, among the states within 0.1 eV of the edge.", "Spin–orbit coupling on its heavy atoms can change the masses markedly.", "The moments are held in their order, which a real crystal may have lost at 300 K. Another order, even of nearly the same energy, can halve or double a heavy mass.", "Values are capped at 50 mₑ. A heavier mass is only rough, and the interpolation's noise can make it far too light.", "These masses can depend strongly on the U, and with the same U two codes differed by a quarter in one of our tests. Real carriers in such a crystal may hop as small polarons, which are left out.", "Coordinates of k are in the reciprocal axes of the conventional cell.", "The remaining notes are on the crystal's structure and ground state.", "In our tests on five chlorides and bromides, the gap in r²SCAN with a U was up to 1.5 eV too narrow.", "With spin–orbit coupling a gap in r²SCAN+U+rVV10 is usually too narrow, so it needn't be nearer the real one than the gap without.", "r²SCAN+U+rVV10 can choose the wrong magnetic order, or give one to a crystal that really has none."], "caution": "Some of these results are doubtful; see the notes after them.", "values": {"electron_mass_mₑ": 15, "electron_masses_by_direction_mₑ": {"along b": 8.1, "at 9° from a": 16, "at 9° from the normal to the ab plane": "over 50"}, "electron_density_of_states_mass_mₑ": 10, "effective_density_of_conduction_states_at_300_K_per_cm3": 7.9e+20, "conduction_bottom_at": "zone-boundary point k = (0, 1, 0)", "distance_to_the_next_conduction_band_of_its_spin_eV": 0.01, "hole_mass_mₑ": 2.2, "hole_masses_by_direction_mₑ": {"at 2° from c": 0.9, "along b": 6.2, "at 2° from the normal to the bc plane": 15}, "hole_density_of_states_mass_mₑ": 3.6, "effective_density_of_valence_states_at_300_K_per_cm3": 1.7e+20, "valence_top_at": "zone-boundary point k = (0, 1, 0)", "distance_to_the_next_valence_band_of_its_spin_eV": 0.15}, "structure": {"cell": {"a": 9.009, "b": 12.363, "c": 9.739, "beta": 113.53}, "sites": [["Rb", "4e", 0, 0.3589, 0.25], ["Pb", "4a", 0, 0, 0], ["Co", "4e", 0, 0.6858, 0.25], ["Cl", "4e", 0, 0.1057, 0.25], ["Cl", "8f", 0.124, 0.211, 0.6333], ["Cl", "8f", 0.1703, 0.4216, 0.9403]], "relaxed_in": "r²SCAN+U+rVV10 (U = 2.3 eV on Co)", "starting_structure": "a calculated one from the Alexandria database"}, "ground_state": {"method": "r²SCAN+U+rVV10", "program": "dft", "energy_above_hull_meV_per_atom": 69, "magnetic_order": "antiferromagnetic"}, "notes_on_the_results": {"notes": ["Electrons, whose edge lies at the zone-boundary point k = (0, 1, 0): 8.06 mₑ along b, 16.5 at 9° from a and 64 at 9° from the normal to the ab plane, with a harmonic mean of 15.0. Their density-of-states mass, with all bands and valleys, is 9.97 mₑ. At the edge's own wavevector, the next band of its spin lies 0.08 eV higher. Among the states within 0.1 eV of the edge, that vertical distance falls to about 0.01 eV."], "on_the_method": {"known_error": "We have no test on magnets or on bands as narrow as its electrons', whose masses depend strongly on the functional and the U, and whose real carriers often hop as small polarons."}}, "run_times": {"this_property": ["r²SCAN+U+rVV10 single point with band energies, 5 runs (16 atoms, 84 k-points, spin-polarised): from 57 s (bands at 39 k-points) to 5.6 min (bands at 320 k-points) on 16 vCPUs, summing to 13 min.", "BoltzTraP2, band interpolation and Boltzmann transport (16 atoms, 10 bands, 426 irreducible k-points): 5 s on 4 vCPUs (AMD EPYC).", "Together these used 3.6 vCPU-hours."]}}